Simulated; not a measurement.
{"series": "dissociative adsorption, as the face changes (reaction: SiH₄(g) → SiH₃* + H*; crystal: InAs; cover of the other sites: none)", "what_changes": "the face", "about": "These values are gathered from the members' own records, and the series may have further members that aren't given here. A pair of members is compared in the methods that have both. The methods disagree on it if two put it in opposite orders, each by more than any stated margin, and it's otherwise too close to tell if one is within that margin. Signs are counted likewise. A percentage is null where the mean size is within the margin. Agreement between methods doesn't show that they're right.", "quantities": [{"quantity": "the barrier from the lowest earlier minimum on the surface to the saddle, in eV", "methods_and_checks": ["Plane-wave PAW DFT on slabs in the DFT code, with no zero-point terms. A learned potential proposed the structures, r²SCAN+rVV10 converged them, and any other method is a single point on those. This sort of step missed our check against measurements. Against 3 measured activation energies of hydrides' and HCl's sticking on Si(001) and Ge(001), with zero-point terms added and the lowest of our mechanisms for each, r²SCAN+rVV10 was off by 0.33 eV on average (98% of their mean size), and too low in each. On the same structures the error was 0.26 eV (77%) in HSE06-D3(BJ), 0.21 eV (62%) in rev-vdW-DF2, 0.19 eV (57%) in RPBE. An apparent activation energy of sticking is only a rough measure of the saddle's energy from the gas. RPBE has no dispersion term, so can put a state that dispersion binds, as it does a large adsorbed molecule, far too high. The methods' agreement is therefore also counted without it."], "members": [{"member": "(001)-β2(2×4), at the two atoms of one dimer (bare As and bare As)", "note": "Its own record lists a doubt. ", "r²SCAN+rVV10": 1.79, "HSE06-D3(BJ)": 1.8, "rev-vdW-DF2": 1.62, "RPBE": 1.57}, {"member": "(110), at two bonded surface atoms (bare In and bare As)", "r²SCAN+rVV10": 1.23, "HSE06-D3(BJ)": 1.25, "rev-vdW-DF2": 1.29, "RPBE": 1.36, "ωB97M-V": 1.49}, {"member": "(111)B-2×2, at two atoms of one trimer (bare As and bare As)", "note": "Its own record lists a doubt. ", "r²SCAN+rVV10": 1.92, "HSE06-D3(BJ)": 1.99, "rev-vdW-DF2": 1.86, "RPBE": 1.69, "ωB97M-V": 2.36}], "agreement": {"margin": 0.03, "all methods but RPBE": {"on_each_member's_sign": {"agree": 3, "disagree": 0}, "on_each_pair's_order": {"agree": 3, "disagree": 0}}, "all methods": {"on_each_member's_sign": {"agree": 3, "disagree": 0}, "on_each_pair's_order": {"agree": 3, "disagree": 0}}, "HSE06-D3(BJ) against r²SCAN+rVV10": {"on_each_member's_sign": {"agree": 3, "disagree": 0}, "on_each_pair's_order": {"agree": 3, "disagree": 0}, "mean_difference": 0.0333, "mean_absolute_difference_as_percent_of_the_mean_size": 2.0, "mean_absolute_difference_in_changes_between_members_as_percent_of_their_mean_size": 8.7}, "rev-vdW-DF2 against r²SCAN+rVV10": {"on_each_member's_sign": {"agree": 3, "disagree": 0}, "on_each_pair's_order": {"agree": 3, "disagree": 0}, "mean_difference": -0.0567, "mean_absolute_difference_as_percent_of_the_mean_size": 5.9, "mean_absolute_difference_in_changes_between_members_as_percent_of_their_mean_size": 33.3}, "ωB97M-V against r²SCAN+rVV10": {"on_each_member's_sign": {"agree": 2, "disagree": 0}, "on_each_pair's_order": {"agree": 1, "disagree": 0}, "mean_difference": 0.35, "mean_absolute_difference_as_percent_of_the_mean_size": 22.2, "mean_absolute_difference_in_changes_between_members_as_percent_of_their_mean_size": 26.1}, "RPBE against r²SCAN+rVV10": {"on_each_member's_sign": {"agree": 3, "disagree": 0}, "on_each_pair's_order": {"agree": 3, "disagree": 0}, "mean_difference": -0.107, "mean_absolute_difference_as_percent_of_the_mean_size": 11.7, "mean_absolute_difference_in_changes_between_members_as_percent_of_their_mean_size": 52.2}}}, {"quantity": "the largest rise on the whole way from the reactants to the products, any desorption included, in eV", "methods_and_checks": ["Plane-wave PAW DFT on slabs in the DFT code, with no zero-point terms. A learned potential proposed the structures, r²SCAN+rVV10 converged them, and any other method is a single point on those. This sort of step missed our check against measurements. Against 3 measured activation energies of hydrides' and HCl's sticking on Si(001) and Ge(001), with zero-point terms added and the lowest of our mechanisms for each, r²SCAN+rVV10 was off by 0.33 eV on average (98% of their mean size), and too low in each. On the same structures the error was 0.26 eV (77%) in HSE06-D3(BJ), 0.21 eV (62%) in rev-vdW-DF2, 0.19 eV (57%) in RPBE. An apparent activation energy of sticking is only a rough measure of the saddle's energy from the gas. RPBE has no dispersion term, so can put a state that dispersion binds, as it does a large adsorbed molecule, far too high. The methods' agreement is therefore also counted without it."], "members": [{"member": "(001)-β2(2×4), at the two atoms of one dimer (bare As and bare As)", "note": "Its own record lists a doubt. ", "r²SCAN+rVV10": 1.79, "HSE06-D3(BJ)": 1.8, "rev-vdW-DF2": 1.62, "RPBE": 1.7}, {"member": "(110), at two bonded surface atoms (bare In and bare As)", "r²SCAN+rVV10": 1.23, "HSE06-D3(BJ)": 1.25, "rev-vdW-DF2": 1.29, "RPBE": 1.51, "ωB97M-V": 1.49}, {"member": "(111)B-2×2, at two atoms of one trimer (bare As and bare As)", "note": "Its own record lists a doubt. ", "r²SCAN+rVV10": 1.92, "HSE06-D3(BJ)": 1.99, "rev-vdW-DF2": 1.86, "RPBE": 1.88, "ωB97M-V": 2.36}], "agreement": {"margin": 0.03, "all methods but RPBE": {"on_each_member's_sign": {"agree": 3, "disagree": 0}, "on_each_pair's_order": {"agree": 3, "disagree": 0}}, "all methods": {"on_each_member's_sign": {"agree": 3, "disagree": 0}, "on_each_pair's_order": {"agree": 3, "disagree": 0}}, "HSE06-D3(BJ) against r²SCAN+rVV10": {"on_each_member's_sign": {"agree": 3, "disagree": 0}, "on_each_pair's_order": {"agree": 3, "disagree": 0}, "mean_difference": 0.0333, "mean_absolute_difference_as_percent_of_the_mean_size": 2.0, "mean_absolute_difference_in_changes_between_members_as_percent_of_their_mean_size": 8.7}, "rev-vdW-DF2 against r²SCAN+rVV10": {"on_each_member's_sign": {"agree": 3, "disagree": 0}, "on_each_pair's_order": {"agree": 3, "disagree": 0}, "mean_difference": -0.0567, "mean_absolute_difference_as_percent_of_the_mean_size": 5.9, "mean_absolute_difference_in_changes_between_members_as_percent_of_their_mean_size": 33.3}, "ωB97M-V against r²SCAN+rVV10": {"on_each_member's_sign": {"agree": 2, "disagree": 0}, "on_each_pair's_order": {"agree": 1, "disagree": 0}, "mean_difference": 0.35, "mean_absolute_difference_as_percent_of_the_mean_size": 22.2, "mean_absolute_difference_in_changes_between_members_as_percent_of_their_mean_size": 26.1}, "RPBE against r²SCAN+rVV10": {"on_each_member's_sign": {"agree": 3, "disagree": 0}, "on_each_pair's_order": {"agree": 3, "disagree": 0}, "mean_difference": 0.05, "mean_absolute_difference_as_percent_of_the_mean_size": 8.3, "mean_absolute_difference_in_changes_between_members_as_percent_of_their_mean_size": 53.6}}}, {"quantity": "the saddle's energy from the gas, in eV", "methods_and_checks": ["Plane-wave PAW DFT on slabs in the DFT code, with no zero-point terms. A learned potential proposed the structures, r²SCAN+rVV10 converged them, and any other method is a single point on those. This sort of step missed our check against measurements. Against 3 measured activation energies of hydrides' and HCl's sticking on Si(001) and Ge(001), with zero-point terms added and the lowest of our mechanisms for each, r²SCAN+rVV10 was off by 0.33 eV on average (98% of their mean size), and too low in each. On the same structures the error was 0.26 eV (77%) in HSE06-D3(BJ), 0.21 eV (62%) in rev-vdW-DF2, 0.19 eV (57%) in RPBE. An apparent activation energy of sticking is only a rough measure of the saddle's energy from the gas. RPBE has no dispersion term, so can put a state that dispersion binds, as it does a large adsorbed molecule, far too high. The methods' agreement is therefore also counted without it."], "members": [{"member": "(001)-β2(2×4), at the two atoms of one dimer (bare As and bare As)", "note": "Its own record lists a doubt. ", "r²SCAN+rVV10": 1.46, "HSE06-D3(BJ)": 1.37, "rev-vdW-DF2": 1.36, "RPBE": 1.7}, {"member": "(110), at two bonded surface atoms (bare In and bare As)", "r²SCAN+rVV10": 0.91, "HSE06-D3(BJ)": 0.82, "rev-vdW-DF2": 1.03, "RPBE": 1.51, "ωB97M-V": 1.12}, {"member": "(111)B-2×2, at two atoms of one trimer (bare As and bare As)", "note": "Its own record lists a doubt. ", "r²SCAN+rVV10": 1.64, "HSE06-D3(BJ)": 1.56, "rev-vdW-DF2": 1.6, "RPBE": 1.88, "ωB97M-V": 1.99}], "agreement": {"margin": 0.03, "all methods but RPBE": {"on_each_member's_sign": {"agree": 3, "disagree": 0}, "on_each_pair's_order": {"agree": 3, "disagree": 0}}, "all methods": {"on_each_member's_sign": {"agree": 3, "disagree": 0}, "on_each_pair's_order": {"agree": 3, "disagree": 0}}, "HSE06-D3(BJ) against r²SCAN+rVV10": {"on_each_member's_sign": {"agree": 3, "disagree": 0}, "on_each_pair's_order": {"agree": 3, "disagree": 0}, "mean_difference": -0.0867, "mean_absolute_difference_as_percent_of_the_mean_size": 6.5, "mean_absolute_difference_in_changes_between_members_as_percent_of_their_mean_size": 1.4}, "rev-vdW-DF2 against r²SCAN+rVV10": {"on_each_member's_sign": {"agree": 3, "disagree": 0}, "on_each_pair's_order": {"agree": 3, "disagree": 0}, "mean_difference": -0.00667, "mean_absolute_difference_as_percent_of_the_mean_size": 6.5, "mean_absolute_difference_in_changes_between_members_as_percent_of_their_mean_size": 30.1}, "ωB97M-V against r²SCAN+rVV10": {"on_each_member's_sign": {"agree": 2, "disagree": 0}, "on_each_pair's_order": {"agree": 1, "disagree": 0}, "mean_difference": 0.28, "mean_absolute_difference_as_percent_of_the_mean_size": 22.0, "mean_absolute_difference_in_changes_between_members_as_percent_of_their_mean_size": 19.2}, "RPBE against r²SCAN+rVV10": {"on_each_member's_sign": {"agree": 3, "disagree": 0}, "on_each_pair's_order": {"agree": 3, "disagree": 0}, "mean_difference": 0.36, "mean_absolute_difference_as_percent_of_the_mean_size": 26.9, "mean_absolute_difference_in_changes_between_members_as_percent_of_their_mean_size": 49.3}}}, {"quantity": "the adsorption energy, in eV", "methods_and_checks": ["Plane-wave PAW DFT on slabs in the DFT code, with no zero-point terms. A learned potential proposed the structures, r²SCAN+rVV10 converged them, and any other method is a single point on those. This sort of step missed our check against measurements. Against 3 measured activation energies of hydrides' and HCl's sticking on Si(001) and Ge(001), with zero-point terms added and the lowest of our mechanisms for each, r²SCAN+rVV10 was off by 0.33 eV on average (98% of their mean size), and too low in each. On the same structures the error was 0.26 eV (77%) in HSE06-D3(BJ), 0.21 eV (62%) in rev-vdW-DF2, 0.19 eV (57%) in RPBE. An apparent activation energy of sticking is only a rough measure of the saddle's energy from the gas. RPBE has no dispersion term, so can put a state that dispersion binds, as it does a large adsorbed molecule, far too high. The methods' agreement is therefore also counted without it."], "members": [{"member": "(001)-β2(2×4), at the two atoms of one dimer (bare As and bare As)", "note": "Its own record lists a doubt. ", "r²SCAN+rVV10": -0.33, "HSE06-D3(BJ)": -0.43, "rev-vdW-DF2": -0.26, "RPBE": 0.14}, {"member": "(110), at two bonded surface atoms (bare In and bare As)", "r²SCAN+rVV10": -0.32, "HSE06-D3(BJ)": -0.43, "rev-vdW-DF2": -0.27, "RPBE": 0.15, "ωB97M-V": -0.38}, {"member": "(111)B-2×2, at two atoms of one trimer (bare As and bare As)", "note": "Its own record lists a doubt. ", "r²SCAN+rVV10": -0.28, "HSE06-D3(BJ)": -0.43, "rev-vdW-DF2": -0.26, "RPBE": 0.19, "ωB97M-V": -0.36}], "agreement": {"margin": 0.03, "all methods but RPBE": {"on_each_member's_sign": {"agree": 3, "disagree": 0}, "on_each_pair's_order": {"agree": 0, "disagree": 0, "too_close_to_tell": 3}}, "all methods": {"on_each_member's_sign": {"agree": 0, "disagree": 3}, "on_each_pair's_order": {"agree": 0, "disagree": 0, "too_close_to_tell": 3}}, "HSE06-D3(BJ) against r²SCAN+rVV10": {"on_each_member's_sign": {"agree": 3, "disagree": 0}, "on_each_pair's_order": {"agree": 0, "disagree": 0, "too_close_to_tell": 3}, "mean_difference": -0.12, "mean_absolute_difference_as_percent_of_the_mean_size": 38.7, "mean_absolute_difference_in_changes_between_members_as_percent_of_their_mean_size": 100.0}, "rev-vdW-DF2 against r²SCAN+rVV10": {"on_each_member's_sign": {"agree": 3, "disagree": 0}, "on_each_pair's_order": {"agree": 0, "disagree": 0, "too_close_to_tell": 3}, "mean_difference": 0.0467, "mean_absolute_difference_as_percent_of_the_mean_size": 15.1, "mean_absolute_difference_in_changes_between_members_as_percent_of_their_mean_size": 100.0}, "ωB97M-V against r²SCAN+rVV10": {"on_each_member's_sign": {"agree": 2, "disagree": 0}, "on_each_pair's_order": {"agree": 0, "disagree": 0, "too_close_to_tell": 1}, "mean_difference": -0.07, "mean_absolute_difference_as_percent_of_the_mean_size": 23.3, "mean_absolute_difference_in_changes_between_members_as_percent_of_their_mean_size": 50.0}, "RPBE against r²SCAN+rVV10": {"on_each_member's_sign": {"agree": 0, "disagree": 3}, "on_each_pair's_order": {"agree": 2, "disagree": 0, "too_close_to_tell": 1}, "mean_difference": 0.47, "mean_absolute_difference_as_percent_of_the_mean_size": 151.6, "mean_absolute_difference_in_changes_between_members_as_percent_of_their_mean_size": 0.0}}}, {"quantity": "the reaction energy, in eV", "methods_and_checks": ["Plane-wave PAW DFT on slabs in the DFT code, with no zero-point terms. A learned potential proposed the structures, r²SCAN+rVV10 converged them, and any other method is a single point on those. This sort of step missed our check against measurements. Against 3 measured activation energies of hydrides' and HCl's sticking on Si(001) and Ge(001), with zero-point terms added and the lowest of our mechanisms for each, r²SCAN+rVV10 was off by 0.33 eV on average (98% of their mean size), and too low in each. On the same structures the error was 0.26 eV (77%) in HSE06-D3(BJ), 0.21 eV (62%) in rev-vdW-DF2, 0.19 eV (57%) in RPBE. An apparent activation energy of sticking is only a rough measure of the saddle's energy from the gas. RPBE has no dispersion term, so can put a state that dispersion binds, as it does a large adsorbed molecule, far too high. The methods' agreement is therefore also counted without it."], "members": [{"member": "(001)-β2(2×4), at the two atoms of one dimer (bare As and bare As)", "note": "Its own record lists a doubt. ", "r²SCAN+rVV10": -0.65, "HSE06-D3(BJ)": -0.84, "rev-vdW-DF2": -0.43, "RPBE": 0.07}, {"member": "(110), at two bonded surface atoms (bare In and bare As)", "r²SCAN+rVV10": -0.45, "HSE06-D3(BJ)": -0.61, "rev-vdW-DF2": -0.3, "RPBE": 0.17, "ωB97M-V": -0.52}, {"member": "(111)B-2×2, at two atoms of one trimer (bare As and bare As)", "note": "Its own record lists a doubt. ", "r²SCAN+rVV10": -0.27, "HSE06-D3(BJ)": -0.49, "rev-vdW-DF2": -0.15, "RPBE": 0.34, "ωB97M-V": -0.39}], "agreement": {"margin": 0.03, "all methods but RPBE": {"on_each_member's_sign": {"agree": 3, "disagree": 0}, "on_each_pair's_order": {"agree": 3, "disagree": 0}}, "all methods": {"on_each_member's_sign": {"agree": 0, "disagree": 3}, "on_each_pair's_order": {"agree": 3, "disagree": 0}}, "HSE06-D3(BJ) against r²SCAN+rVV10": {"on_each_member's_sign": {"agree": 3, "disagree": 0}, "on_each_pair's_order": {"agree": 3, "disagree": 0}, "mean_difference": -0.19, "mean_absolute_difference_as_percent_of_the_mean_size": 41.6, "mean_absolute_difference_in_changes_between_members_as_percent_of_their_mean_size": 15.8}, "rev-vdW-DF2 against r²SCAN+rVV10": {"on_each_member's_sign": {"agree": 3, "disagree": 0}, "on_each_pair's_order": {"agree": 3, "disagree": 0}, "mean_difference": 0.163, "mean_absolute_difference_as_percent_of_the_mean_size": 35.8, "mean_absolute_difference_in_changes_between_members_as_percent_of_their_mean_size": 26.3}, "ωB97M-V against r²SCAN+rVV10": {"on_each_member's_sign": {"agree": 2, "disagree": 0}, "on_each_pair's_order": {"agree": 1, "disagree": 0}, "mean_difference": -0.095, "mean_absolute_difference_as_percent_of_the_mean_size": 26.4, "mean_absolute_difference_in_changes_between_members_as_percent_of_their_mean_size": 27.8}, "RPBE against r²SCAN+rVV10": {"on_each_member's_sign": {"agree": 0, "disagree": 3}, "on_each_pair's_order": {"agree": 3, "disagree": 0}, "mean_difference": 0.65, "mean_absolute_difference_as_percent_of_the_mean_size": 142.3, "mean_absolute_difference_in_changes_between_members_as_percent_of_their_mean_size": 28.9}}}]}